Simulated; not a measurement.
{"formula": "Ir2S3", "space_group": "Pbcn", "property": "relaxed structure and ground state", "method": {"name": "r²SCAN-L", "program": "VASP 6.6.1", "in_general": "The crystal is relaxed with density functional theory in VASP, a plane-wave PAW code, using r²SCAN-L, a meta-GGA functional that takes the density's Laplacian in place of the orbitals' kinetic energy, with spin. DFT starts from a learned potential's guess (PET-MAD or PET-OMat) where that lies near the starting structure, and from the starting structure too where the guess goes far. A few collinear magnetic orders are tried wherever a moment survives, and the relaxation keeps the starting symmetry unless such an order lowers it. All this is at 0 K, for perfectly ordered crystals, without zero-point energy, spin–orbit coupling, a Hubbard U or long-range dispersion forces. VASP gives the energies, forces and stresses, and our own optimiser moves the atoms and the cell, with the stress corrected for the finite cutoff. With moments it converges badly in VASP at these settings. In our tests on 16 small magnets a tenth of its runs failed, and only four crystals had a result after four or more hours on 16 CPUs. Four elements that it doesn't take here converged in it to energies that seem too low by over 0.1 eV per atom, and a compound could do the same.", "caveats": ["In our tests this functional took one or more elements, which it isn't run on, to energies that seem too low by over 0.1 eV per atom. A compound could do the same."]}, "structure": {"cell": {"a": 8.546, "b": 6.062, "c": 6.204}, "sites": [["Ir", "8d", 0.1078, 0.2492, 0.0299], ["S", "4c", 0, 0.5454, 0.25], ["S", "8d", 0.1502, 0.1091, 0.3909]], "relaxed_in": "r²SCAN-L", "starting_structure": "a calculated one from the Materials Project", "before_relaxation": {"space_group": "Pbcn", "cell": {"a": 8.514, "b": 6.04, "c": 6.175}, "sites": [["Ir", "8d", 0.108, 0.2492, 0.0296], ["S", "4c", 0, 0.5447, 0.25], ["S", "8d", 0.1501, 0.1094, 0.3911]]}}, "values": {"volume_Å3_per_atom": 16.07, "density_g_per_cm3": 9.93, "formation_energy_eV_per_atom": -0.458, "band_gap_eV": 0.9, "least_direct_gap_eV": 0.94, "magnetic_order": "none"}, "notes_on_the_results": {"notes": ["Relaxed Ir₂S₃: space group Pbcn, 20 atoms in the primitive cell, 16.07 Å³ per atom, 9.93 g/cm³", "Neighbours: Ir has 6 S at 2.33 to 2.44 Å [IrS₆ octahedron, angles 78 to 109°]. S1 has 4 Ir (2 at 2.33 and 2 at 2.44 Å). S2 has 4 Ir at 2.36 to 2.42 Å. The shortest Ir–Ir distance is 3.29 Å.", "Formation energy: −0.458 eV per atom, from fcc Ir (space group Fm-3m) and orthorhombic S₈ (space group Fddd).", "Magnetism: no moments survive from a start with parallel spins.", "Band gap (r²SCAN-L): 0.90 eV, indirect, from Γ to a point near k = (0, 0.23, 0). At their nearest, the two edges' k-points lie 0.24 Å⁻¹ apart. The least direct gap is 0.94 eV, at Γ. Here k is in the reciprocal axes of the conventional cell."]}, "run_times": {"this_calculation": ["VASP, r²SCAN-L single point (20 atoms, 3×3×3 k-mesh, spin-polarised, light settings): 6.3 min on 4 vCPUs (AMD EPYC).", "VASP, r²SCAN-L single point, 2 runs (20 atoms): 3.5 min (72 k-points) and 3.7 min (64 k-points) on 16 vCPUs (AMD EPYC).", "The learned potential PET-OMat, finite-difference Hessian to precondition DFT's relaxation (20 atoms): 9 s on 4 vCPUs (Intel Xeon).", "VASP, r²SCAN-L relaxation (20 atoms, 36 k-points, 4 steps): 8.5 min on 16 vCPUs (AMD EPYC).", "VASP, r²SCAN-L single point with band energies (20 atoms, 72 k-points, bands at 129 k-points): 11 min on 16 vCPUs (AMD EPYC).", "Together these used 7.5 vCPU-hours."]}}